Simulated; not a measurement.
{"formula": "PaOS", "space_group": "P4/nmm", "property": "magnetic ordering temperature, exchange couplings and magnons", "method": {"name": "r²SCAN fit to collinear orders' energies, with a classical Monte Carlo", "program": "The DFT code and UppASD 6.0.2", "known_error": "Our tests had too few crystals with such spins to give its error."}, "notes": ["The couplings are from the energies of collinear orders, with the relaxed crystal held. 22 runs were made, in cells of up to 24 atoms, of which 3 are left out, for moments that changed their sizes or directions. The k-meshes have 48 to 192 points. The order's distortion, which is averaged out of the structure, is left out of these runs too. It lowers the calculated order, so the model can understate that order's stability and its ordering temperature.", "The Curie–Weiss temperature is much rougher than an ordering temperature, and can have the wrong sign where couplings compete.", "With the same couplings, quantum spins S would have mean-field and Curie–Weiss temperatures (S + 1)/S times as large as these classical ones.", "The remaining notes are on the crystal's structure and ground state.", "Few compounds of Pa have been made, so a missing competing phase is likelier than usual.", "A partly filled 5f shell has several states in r²SCAN, and a calculation can end in one that is up to 0.1 eV per atom above the lowest, with another gap and another ranking of the magnetic orders.", "r²SCAN puts the filled 5f levels of protactinium too high and the empty ones too low, so the real gap may be much wider than r²SCAN's.", "The ground state's two gaps alone don't show whether spin–orbit coupling has inverted the bands.", "With spin–orbit coupling a gap in r²SCAN is usually too narrow, unless the bands are inverted, so it needn't be nearer the real one than the gap without.", "r²SCAN can choose the wrong magnetic order, or give one to a crystal that really has none."], "caution": "Some of these results are doubtful; see the notes after them.", "values": {"neel_temperature_K": null}, "structure": {"origin_choice": 2, "cell": {"a": 3.815, "c": 6.809}, "sites": [["Pa", "2c", 0.25, 0.25, 0.2047], ["O", "2a", 0.75, 0.25, 0], ["S", "2c", 0.25, 0.25, 0.6384]], "relaxed_in": "r²SCAN", "starting_structure": "a calculated one from the Alexandria database"}, "ground_state": {"method": "r²SCAN", "program": "dft", "energy_above_hull_meV_per_atom": 0, "magnetic_order": "antiferromagnetic"}, "notes_on_the_results": {"notes": ["Those differ slightly, which adds to the error of any difference between the runs, and can by itself fail a check.", "Because of the f moments of Pa, none of the figures below is given as a value.", "They are fitted to E = −Σ J e·e over pairs of unit vectors, so a positive J favours parallel spins. There are 8 couplings, out to 7.6 Å, which take in those of longer bonds. The fit misses the energies by 0.32 meV per spin, where those energies span 44 meV per spin. The spins are Pa 0.9 μB, by the orders' net moments. Spin–orbit coupling is left out, and the functional describes the f moments of Pa badly, so what follows may be far from the truth.", "The chief couplings in meV, each with the first atom's number of such neighbours and how their spins lie: Pa–Pa −4.37 (4 at 3.81 Å, half opposed), +5.13 (4 at 3.88 Å, half opposed), −0.49 (4 at 4.84 Å, half opposed), −4.34 (4 at 5.39 Å, opposed), +1.53 (8 at 6.64 Å, half opposed), +1.04 (2 at 6.81 Å, parallel), +0.24 (8 at 7.25 Å, half opposed), +2.78 (4 at 7.63 Å, parallel).", "All of one atom's couplings add up to: Pa +30.5 meV. In such a sum each counts as positive where it favours this order. In the model, parallel spins lie 9.7 meV per spin above this order, with the structure held.", "This order isn't quite stable in the model, but cooling it in UppASD finds nothing that is lower by a thousandth of its energy.", "In a classical Monte Carlo (UppASD) it orders at 77 K, against 118 K in mean field. Couplings that oppose this order cancel 47% of those that favour it. The Monte Carlo's figure is sensitive to errors in that share. The Curie–Weiss temperature is +43 K for these classical spins.", "Magnons, by UppASD's linear spin-wave theory without anisotropy: their band is 121 meV wide, and the lowest branch's long waves travel at up to 23 km/s. Another branch, with little or no gap, reaches 61 km/s, by the same theory in our own scripts. The second is taken as the magnons' speed.", "The remaining notes are on the crystal's structure and ground state.", "The ground state's moments on protactinium are the spins alone, without the orbital moments that spin–orbit coupling brings. The real moments on protactinium, and their order, may be quite different, or they may vanish.", "In its magnetic order, a distortion strains the crystal by up to 0.7% and shifts atoms by up to 0.05 Å, which is averaged out in the structure that is given."]}, "run_times": {"this_property": ["r²SCAN single point, 6 runs (12 atoms, spin-polarised): from 15 s to 28 s (both of those: 108 k-points) on 4 vCPUs (Intel Xeon), summing to 2.2 min.", "r²SCAN single point, 8 runs (spin-polarised): from 8 s (24 atoms, 54 k-points) to 26 s (24 atoms, 48 k-points) on 16 vCPUs, summing to 1.9 min.", "r²SCAN single point, 10 runs (spin-polarised): from 19 s (6 atoms, 192 k-points) to 4.8 min (24 atoms, 64 k-points) on 4 vCPUs (Intel Xeon), summing to 12 min.", "UppASD, classical Heisenberg Monte Carlo temperature scan with the model's ground state and spin waves (4 spins and 76 couplings per cell, supercells of some thousands of spins): 23 s on 16 vCPUs (Intel Xeon).", "Together these used 92 vCPU-minutes."]}}